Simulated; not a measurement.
{"formula": "Au8In3Ga2", "space_group": "C2/m", "property": "relaxed structure and formation energy", "method": {"name": "r²SCAN", "program": "dft", "known_error": "On alloys and other crystals with few anions or none in our tests, it missed measured formation enthalpies by 0.05 eV per atom and volumes by 1.5% on average. Its competing phases and elements may have used any of our builds. Put on one zero, their energies agreed within 0.13 meV per atom in nine of ten, but about one magnetic run in fifty ended in another state."}, "notes": ["DFT took every step of the relaxation. No distortion of lower symmetry was looked for, except any that an order of spins or orbitals brings, so the crystal may be unstable against one.", "The values with spin–orbit coupling rest on a further run, with no atom moved. All the others leave it out.", "The hull is built from a list of measured and predicted phases of these elements, in the same method. Most of those were relaxed by a learned potential and then loosely by DFT, which in a few left the potential's cell as it was.", "In our tests the cohesive energies of 22 transition metals missed by 0.4 eV per atom on average, and a compound carries its elements' errors in proportion.", "The states at the Fermi level are averaged over about 0.1 eV.", "A label such as Au1 counts that element's sites, in the structure's order.", "The formation energy is relative to fcc Au, tetragonal In and α-Ga.", "Our list of phases has no other structure of this formula, so none was compared."], "structure": {"cell": {"a": 10.74, "b": 8.766, "c": 5.624, "beta": 101.24}, "sites": [["Au", "4i", 0.1906, 0, 0.5791], ["Au", "4i", 0.464, 0, 0.7318], ["Au", "8j", 0.1809, 0.2291, 0.1908], ["In", "2a", 0, 0, 0], ["In", "4h", 0, 0.2241, 0.5], ["Ga", "4i", 0.3024, 0, 0.0537]], "relaxed_in": "r²SCAN", "before_relaxation": {"source": "a calculated one from the Alexandria database", "space_group": "C2/m", "cell": {"a": 10.88, "b": 9.076, "c": 5.548, "beta": 105.52}, "sites": [["Au", "4i", 0.1768, 0, 0.5538], ["Au", "4i", 0.4558, 0, 0.7271], ["Au", "8j", 0.1886, 0.2338, 0.1971], ["In", "2a", 0, 0, 0], ["In", "4h", 0, 0.2346, 0.5], ["Ga", "4i", 0.299, 0, 0.0561]]}}, "values": {"formation_energy_eV_per_atom": -0.148, "energy_above_hull_meV_per_atom": 54, "cohesive_energy_eV_per_atom": 3.24, "band_gap_eV": 0.0, "states_at_fermi_level_per_eV_per_atom": 0.3, "unenhanced_sommerfeld_coefficient_mJ_per_K2_per_mol_of_atoms": 0.71, "density_g_per_cm3": 13.17, "volume_Å3_per_atom": 19.97, "magnetic_order": "none", "formation_energy_with_spin_orbit_eV_per_atom": -0.149, "band_gap_with_spin_orbit_eV": 0.0, "states_at_fermi_level_with_spin_orbit_per_eV_per_atom": 0.31, "dimensions_of_bonding": 3, "is_polar": false, "nearest_neighbours_Å": {"Au–Ga": 2.56, "Au–In": 2.81}, "neighbours": {"Au1": "2 Ga at 2.71 and 3.40 Å, 4 In (2 at 2.81, 1 at 3.42 and 1 at 3.49 Å) and 5 Au (1 at 2.89, 2 at 2.92 and 2 at 2.95 Å)", "Au2": "2 Ga at 2.56 and 2.74 Å, 2 In at 2.81 Å and 5 Au at 2.86 to 2.96 Å", "Au3": "2 Ga at 2.59 and 2.77 Å, 3 In (2 at 2.85 and 1 at 3.55 Å) and 4 Au (1 at 2.86, 2 at 2.92 and 1 at 2.95 Å) [1 more Au at 3.52 Å]", "In1": "8 Au (4 at 2.85, 2 at 3.42 and 2 at 3.49 Å), 2 Ga at 3.20 Å and 4 In at 3.43 Å", "In2": "8 Au (4 at 2.81, 2 at 2.85 and 2 at 3.55 Å) and 2 In at 3.43 Å", "Ga": "8 Au (7 at 2.56 to 2.77 and 1 at 3.40 Å) and 1 In at 3.20 Å"}, "lowest_mixture_of_other_formulas": [{"formula": "Au3Ga2", "space_group": "Pnma", "share_of_atoms": 0.385, "formation_energy_eV_per_atom": -0.187, "structure_is_from": "Alexandria"}, {"formula": "AuIn", "space_group": "Cmcm", "share_of_atoms": 0.33, "formation_energy_eV_per_atom": -0.28, "structure_is_from": "our own calculations"}, {"formula": "Au10In3", "space_group": "P6_3/m", "share_of_atoms": 0.286, "formation_energy_eV_per_atom": -0.131, "structure_is_from": "the Materials Project"}], "energy_above_that_mixture_meV_per_atom": 54}, "notes_on_the_results": {"notes": ["No lower state came from starting with parallel spins."]}, "run_times": {"relaxation_and_ground_state": ["The learned potential PET-MAD, first guess at the structure, which DFT may not use (13 atoms): 15 s on 4 vCPUs (AMD EPYC).", "r²SCAN single point, 4 runs (13 atoms): from 16 s (36 k-points, spin-polarised) to 35 s (150 k-points, light settings) on 4 vCPUs (Intel Xeon), summing to 1.7 min.", "r²SCAN single point, 6 runs (13 atoms): from 11 s (147 k-points, spin-polarised, light settings) to 39 s (384 k-points) on 16 vCPUs (Intel Xeon), summing to 2.2 min.", "r²SCAN relaxation, 5 runs (13 atoms): from 27 s (60 k-points, 5 steps) to 1.9 min (384 k-points, 5 steps) on 16 vCPUs (Intel Xeon), summing to 4.9 min.", "r²SCAN single point with band energies (13 atoms, 180 k-points, bands at 257 k-points): 40 s on 16 vCPUs (Intel Xeon).", "r²SCAN single point with density of states (13 atoms, 75 k-points, 600-point k-mesh for the density of states): 25 s on 16 vCPUs (Intel Xeon).", "r²SCAN+SOC single point with density of states (13 atoms, 75 k-points, 600-point k-mesh for the density of states): 2.5 min on 16 vCPUs (Intel Xeon).", "Together these used 3.0 vCPU-hours."]}}